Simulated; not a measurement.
{"formula": "RbBiCu2Cl6", "space_group": "R-3", "property": "effective masses", "method": {"name": "r²SCAN+rVV10 without spin–orbit coupling or phonons, as the bare bands' conductivity masses, averaged over each edge's carriers at 300 K", "program": "The DFT code and BoltzTraP2 26.3.1"}, "notes": ["A carrier's mass is the harmonic mean over directions.", "The distance to the next band is the least at one k-point, among the states within 0.1 eV of the edge.", "Spin–orbit coupling on its heavy atoms can change the masses markedly.", "Spin–orbit coupling splits a degenerate valence top, and can make the holes' density-of-states mass lighter.", "Values are capped at 50 mₑ. A heavier mass is only rough, and the interpolation's noise can make it far too light.", "Coordinates of k are in the reciprocal axes of the conventional cell.", "The remaining notes are on the crystal's structure and ground state.", "r²SCAN binds monovalent Cu in halides too weakly against divalent Cu and the metal, by 0.3 to 0.5 eV for each Cu atom in our tests against measurement. So it makes the real CuCl, CuBr and CuI unstable, and halides with less Cu too stable.", "r²SCAN+rVV10 puts Cu's and Ag's filled d levels too high, so such a compound's gap is typically 1 to 2 eV too narrow, and can close.", "With spin–orbit coupling a gap in r²SCAN+rVV10 is usually too narrow, so it needn't be nearer the real one than the gap without."], "caution": "Some of these results are doubtful; see the notes after them.", "values": {"electron_mass_mₑ": 0.85, "electron_masses_by_direction_mₑ": {"in the ab plane": 0.62, "along c": 3.4}, "electron_density_of_states_mass_mₑ": 1.0, "effective_density_of_conduction_states_at_300_K_per_cm3": 2.6e+19, "conduction_bottom_at": "zone-boundary point k = (0, 0, 1.5)", "distance_to_the_next_conduction_band_eV": 0.53, "hole_mass_mₑ": 21, "hole_masses_by_direction_mₑ": {"in the ab plane": 14, "along c": "over 50"}, "hole_density_of_states_mass_mₑ": 29, "effective_density_of_valence_states_at_300_K_per_cm3": 4e+21, "valence_top_at": "zone-boundary point k = (0, 0, 1.5)", "distance_to_the_next_valence_band_eV": 0.0}, "structure": {"cell": {"a": 6.847, "c": 22.061}, "sites": [["Rb", "3a", 0, 0, 0], ["Bi", "3b", 0, 0, 0.5], ["Cu", "6c", 0, 0, 0.2293], ["Cl", "18f", 0.0037, 0.3519, 0.9035]], "relaxed_in": "r²SCAN+rVV10", "starting_structure": "a calculated one from the Alexandria database"}, "ground_state": {"method": "r²SCAN+rVV10", "program": "dft", "energy_above_hull_meV_per_atom": 72, "magnetic_order": "none"}, "notes_on_the_results": {"notes": ["Holes, whose edge lies at the zone-boundary point k = (0, 0, 1.5): 14.2 mₑ in the ab plane and 270 along c, with a harmonic mean of 20.7. Their density-of-states mass, with all bands and valleys, is 29.3 mₑ. Two bands meet at the edge, to within 5 meV.", "HSE06 puts the valence top near k = (0.33, 0.33, 0), so the holes' masses may differ from these."], "on_the_method": {"known_error": "We have no test on bands as narrow as its holes', whose masses depend strongly on the functional, and whose real carriers often hop as small polarons."}}, "run_times": {"this_property": ["r²SCAN+rVV10 single point with band energies, 2 runs (10 atoms, 36 k-points): 11 s (bands at 1 k-point) and 13 s (bands at 35 k-points) on 4 vCPUs (Intel Xeon).", "r²SCAN+rVV10 single point with band energies, 4 runs (10 atoms, 36 k-points): from 14 s (bands at 269 k-points) to 20 s (bands at 320 k-points) on 16 vCPUs (Intel Xeon), summing to 66 s.", "BoltzTraP2, band interpolation and Boltzmann transport (10 atoms, 6 bands, 533 irreducible k-points): 7 s on 4 vCPUs (AMD EPYC).", "Together these used 20 vCPU-minutes."]}}